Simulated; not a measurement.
{"material": "amorphous Si₆₆Y₃₄ oxynitride with 62% N", "family": "silicate glasses and oxynitrides", "design": {"base": "Si", "second": "Y", "second_percent": 34, "third": null, "third_percent": 0, "fourth": null, "fourth_percent": 0, "nitrogen": 62}, "nominal_atomic_percent": {"N": 36.13, "O": 22.15, "Si": 27.54, "Y": 14.18}, "method": "One cell of this glass, which learned potentials quenched from the melt and DFT then relaxed. One cell's values scatter about the glass's. Springs kept the hot anions from pairing. So fast a quench leaves more disorder than a real glass has, and the composition may really crystallise or unmix. VASP then calculated the cells in r²SCAN+rVV10 at one k-point, without spin. A cell counts as relaxed if no force is over 0.15 eV/Å. A learned potential proposes how the ions follow a strain or a field, and directions in which it slides are pinned. That can leave one cell's modulus a fifth too high. The moduli are Voigt's averages, an upper bound. Neighbours are counted within 1.32 times the cation's usual distance to its three nearest anions, and their means are over the cations. The mean bond length averages each kind of bond's median. The formation energy is from the elements' crystals and molecules, whose runs had their own cutoff and k-meshes, with no correction. The electrons' responses are plain r²SCAN's. The spectrum is of independent electrons on a finer mesh, with the empty bands raised by HSE06's shift. Tauc's line is fitted where α is 30,000 to 200,000 per cm, and no gap is given where it ends well below the cells' lowest transitions. The index is at 633 nm, from ε∞ in a finite field, with that spectrum's dispersion.", "check_against_measurements": {"summary": "Against measurements on dense films and bulk glasses of oxides and oxynitrides, this method's mean error, and its root-mean-square error in a change, were: density 1% low and 5% (45 cases); Young's modulus 18% low and 21% (29 cases); index 1% high and 3% (34 cases); dielectric constant κ 3% low and 37% (76 cases); Tauc gap 13% low and 23% (31 cases, and 1 with no value). Over amorphous materials of all sorts, they were 1% high and 2% for 50 bond lengths, and 1% high and 13% for 53 coordination numbers. No formation energy or thermal conductivity was compared.", "properties": {"density": {"bar": "met", "least_change_taken_as_resolved": "12%"}, "Young's modulus": {"bar": "missed, with an error in a change of 21% (23% among films), against a bar of 11% and 64% for predicting no change", "least_change_taken_as_resolved": "26%"}, "refractive index": {"bar": "missed, with an error in a change of 4.1% among films, against a bar of 3.5% and 19% for predicting no change", "least_change_taken_as_resolved": "7%"}, "dielectric constant κ": {"bar": "missed, with an error in a change of 37% (45% among films), against a bar of 15% and 90% for predicting no change", "least_change_taken_as_resolved": "45%"}, "Tauc gap": {"bar": "missed, with an error in a change of 23%, against a bar of 9% and 39% for predicting no change", "least_change_taken_as_resolved": "26%"}, "mean bond length": {"bar": "missed, with an error in a change of 2.7% among films, against a bar of 2% and 22% for predicting no change", "least_change_taken_as_resolved": "4%"}, "mean coordination number": {"bar": "missed, with an error in a change of 13% (15% among films), against a bar of 10% and 69% for predicting no change", "least_change_taken_as_resolved": "17%"}}}, "atoms_in_the_cell": {"N": 37, "O": 23, "Si": 28, "Y": 15}, "density_g_per_cm3": 3.688, "youngs_modulus_gpa": 130.898, "mean_coordination": 4.698, "mean_bond_length_angstrom": 1.993, "formation_energy_ev_per_atom": -2.044, "bulk_modulus_gpa": 92.626, "shear_modulus_gpa": 51.76, "failures": [], "structure_from_the_learned_potential": {"cubic_cell_side_angstrom": 11.093, "positions_angstrom": {"N": [[2.551, 7.155, 8.665], [1.306, 8.467, 5.638], [8.194, 2.639, 1.529], [10.36, 7.268, 0.935], [4.566, 8.691, 4.952], [7.82, 0.591, 3.375], [9.917, 10.372, 4.794], [9.655, 4.628, 0.507], [0.718, 10.963, 10.936], [2.823, 1.124, 9.193], [1.858, 8.361, 0.059], [9.358, 4.079, 8.056], [6.797, 5.692, 8.28], [2.148, 5.453, 10.825], [6.124, 8.12, 7.25], [8.296, 1.082, 6.268], [4.63, 9.413, 2.031], [10.735, 6.405, 9.473], [3.958, 0.218, 0.418], [7.231, 9.736, 5.101], [4.534, 8.774, 10.172], [1.048, 4.665, 8.38], [2.595, 7.924, 3.07], [7.611, 0.613, 9.256], [6.41, 4.758, 3.192], [4.74, 5.067, 0.868], [10.125, 2.107, 10.61], [8.883, 11.059, 0.675], [2.591, 2.855, 4.51], [10.901, 7.358, 3.626], [7.481, 3.819, 10.195], [10.511, 0.994, 2.224], [7.564, 6.491, 5.42], [6.889, 2.9, 7.771], [10.921, 3.578, 3.981], [2.095, 3.918, 1.844], [5.59, 7.069, 3.021]], "O": [[0.895, 9.936, 3.206], [5.356, 1.998, 9.879], [8.096, 6.604, 10.745], [3.321, 2.993, 7.422], [3.772, 4.976, 3.507], [5.009, 5.865, 6.225], [5.798, 2.231, 5.35], [1.937, 9.711, 8.906], [5.109, 0.879, 7.689], [3.477, 3.063, 10.773], [8.507, 6.209, 2.955], [7.924, 3.511, 5.152], [10.38, 6.118, 6.689], [8.643, 8.69, 2.537], [8.498, 9.22, 9.835], [0.3, 0.574, 8.345], [2.752, 0.416, 6.558], [4.457, 2.602, 2.587], [0.685, 1.02, 4.665], [0.781, 2.923, 6.461], [10.436, 9.132, 7.632], [2.505, 5.103, 6.231], [6.539, 10.045, 0.258]], "Si": [[3.07, 4.379, 0.559], [2.87, 8.444, 9.789], [3.503, 1.268, 7.625], [1.185, 8.338, 3.991], [6.988, 6.251, 3.853], [10.923, 0.036, 3.665], [6.43, 6.475, 6.758], [10.541, 5.293, 8.095], [1.46, 0.143, 9.417], [6.332, 1.462, 8.634], [7.252, 2.396, 6.111], [8.859, 3.15, 11.064], [8.341, 11.041, 4.999], [4.875, 9.869, 0.37], [0.958, 2.668, 4.808], [3.134, 3.4, 3.063], [9.72, 6.19, 10.905], [10.451, 0.671, 0.387], [9.663, 7.478, 2.471], [3.872, 1.481, 10.471], [4.99, 5.485, 2.536], [1.884, 3.924, 7.135], [5.959, 8.979, 5.808], [7.88, 10.586, 10.478], [1.538, 5.981, 9.386], [8.718, 1.074, 2.032], [4.268, 8.309, 3.299], [7.757, 4.277, 8.521]], "Y": [[5.278, 4.241, 9.776], [4.349, 3.924, 5.538], [6.476, 2.512, 3.25], [10.817, 8.792, 9.737], [9.851, 8.175, 5.856], [9.504, 1.683, 8.23], [9.538, 4.884, 5.032], [7.468, 5.088, 1.163], [6.869, 9.678, 2.763], [1.428, 6.713, 1.482], [11.026, 3.319, 1.855], [0.867, 10.479, 6.489], [3.095, 7.262, 6.416], [6.691, 7.911, 9.449], [2.293, 10.013, 1.46]]}}, "structure_relaxed_by_dft": {"cubic_cell_side_angstrom": 11.062, "positions_angstrom": {"N": [[2.633, 6.95, 8.85], [1.359, 8.388, 5.725], [8.182, 2.581, 1.506], [10.228, 7.331, 0.953], [4.81, 8.887, 4.74], [7.885, 0.562, 3.403], [9.949, 10.338, 4.798], [9.586, 4.639, 0.524], [0.751, 10.913, 10.867], [2.859, 1.029, 9.073], [1.877, 8.333, 0.147], [9.359, 4.082, 8.139], [6.784, 5.701, 8.227], [1.783, 5.258, 0.011], [5.969, 8.098, 7.249], [8.405, 1.213, 6.234], [4.548, 9.407, 1.986], [10.702, 6.397, 9.48], [3.901, 0.28, 0.395], [7.398, 9.739, 5.336], [4.532, 8.782, 10.148], [1.054, 4.637, 8.392], [2.566, 7.877, 3.159], [7.638, 0.636, 9.205], [6.319, 4.746, 3.175], [4.619, 4.981, 0.794], [10.142, 2.135, 10.578], [8.922, 11.012, 0.624], [2.639, 2.732, 4.5], [10.778, 7.415, 3.658], [7.434, 3.82, 10.185], [10.532, 0.965, 2.195], [7.469, 6.591, 5.367], [6.892, 2.934, 7.763], [11.032, 3.701, 3.822], [2.258, 3.208, 1.66], [5.442, 6.995, 2.974]], "O": [[0.96, 9.927, 3.312], [5.366, 1.977, 9.824], [8.023, 6.585, 10.701], [3.32, 2.958, 7.344], [3.624, 4.815, 3.323], [4.971, 5.852, 6.164], [5.891, 2.309, 5.364], [1.937, 9.562, 8.89], [5.144, 0.87, 7.608], [3.419, 3.139, 10.407], [8.421, 6.216, 2.929], [8.016, 3.643, 5.158], [10.299, 6.114, 6.669], [8.432, 8.693, 2.613], [8.395, 9.183, 9.797], [0.331, 0.515, 8.3], [2.767, 0.342, 6.463], [4.653, 2.433, 2.729], [0.599, 1.107, 4.671], [0.746, 3.011, 6.387], [10.316, 9.101, 7.619], [2.509, 5.1, 6.213], [6.498, 10.146, 0.297]], "Si": [[2.988, 4.212, 0.527], [2.881, 8.36, 9.842], [3.524, 1.223, 7.511], [1.17, 8.307, 4.085], [6.876, 6.255, 3.817], [10.918, 0.063, 3.66], [6.374, 6.479, 6.727], [10.518, 5.297, 8.075], [1.506, 0.065, 9.352], [6.351, 1.467, 8.573], [7.338, 2.514, 6.118], [8.828, 3.143, 11.029], [8.419, 0.014, 5.042], [4.843, 9.906, 0.364], [0.987, 2.723, 4.74], [3.215, 3.094, 3.001], [9.65, 6.195, 10.898], [10.474, 0.677, 0.359], [9.522, 7.537, 2.488], [3.849, 1.497, 10.352], [4.88, 5.411, 2.462], [1.889, 3.921, 7.126], [6.015, 9.016, 5.848], [7.84, 10.582, 10.448], [1.467, 5.874, 9.526], [8.736, 1.017, 2.007], [4.226, 8.29, 3.25], [7.751, 4.292, 8.526]], "Y": [[5.249, 4.233, 9.662], [4.34, 3.908, 5.422], [6.647, 2.532, 3.307], [10.707, 8.795, 9.714], [9.573, 8.235, 5.855], [9.571, 1.734, 8.211], [9.638, 5.023, 4.839], [7.393, 5.063, 1.136], [6.673, 9.715, 2.991], [1.321, 6.807, 1.567], [0.055, 3.337, 1.675], [0.841, 10.423, 6.427], [3.092, 7.21, 6.561], [6.616, 7.901, 9.444], [2.283, 10.075, 1.501]]}}, "run_times": ["melt and quench on the learned potential PET-MAD-S 1.6 (with VASP's single points, to correct its pressure), 6 runs (96 to 103 atoms): 6,774 to 8,701 s each on 4 vCPUs (AMD EPYC).", "r²SCAN+rVV10 relaxation in VASP, 6 runs (96 to 103 atoms): 301 to 1,224 s each on 16 vCPUs (AMD EPYC, Intel Xeon).", "r²SCAN response to a field in VASP, 4 runs (96 to 103 atoms): 730 to 976 s each on 16 vCPUs (Intel Xeon).", "r²SCAN+rVV10 force constants in VASP, 4 runs (96 to 103 atoms): 496 to 525 s each on 16 vCPUs (AMD EPYC, Intel Xeon).", "r²SCAN+rVV10 elastic constants in VASP, 6 runs (96 to 103 atoms): 631 to 1,044 s each on 16 vCPUs (AMD EPYC, Intel Xeon).", "HSE06 levels in VASP, 4 runs (96 to 103 atoms): 169 to 204 s each on 16 vCPUs (AMD EPYC).", "r²SCAN optical spectrum in VASP, 4 runs (96 to 103 atoms): 430 to 540 s each on 16 vCPUs (AMD EPYC, Intel Xeon)."]}